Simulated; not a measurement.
{"formula": "Pd3Te8", "space_group": "R-3", "property": "electric field gradients and quadrupole couplings", "method": {"name": "r²SCAN+rVV10", "program": "dft", "known_error": "In our tests on 74 crystals, 83 quadrupole couplings of various elements lay typically 10% from the measured ones, and within 25% four times in five, though small ones can be far off."}, "notes": ["Spin–orbit coupling is left out, which can move the gradients at and beside Te. In our tests it moved some heavy elements' by next to nothing, and Bi's in Bi₂Se₃ by over half."], "caution": "Some of these results are doubtful; see the notes after them.", "structure": {"cell": {"a": 9.449, "c": 10.738}, "sites": [["Pd", "9d", 0.5, 0, 0.5], ["Te", "6c", 0, 0, 0.1312], ["Te", "18f", -0.0012, 0.2416, 0.6009]], "relaxed_in": "r²SCAN+rVV10", "starting_structure": "a calculated one, made by putting other elements into a structure from the Materials Project or the Crystallography Open Database and relaxing it with the learned potential PET-OMat"}, "values": {"sites": null}, "ground_state": {"method": "r²SCAN+rVV10", "program": "dft", "energy_above_hull_meV_per_atom": 33, "magnetic_order": "none"}, "notes_on_the_results": {"notes": ["The gradients are for atoms at rest. Vzz is the tensor's principal value of largest size, in 10²¹ V/m², and η its asymmetry. C_Q is the size of eQVzz/h, for ¹⁰⁵Pd, which has spin 5/2 and Q = +660 mb (Stone, IAEA, INDC(NDS)-0833, 2021). A site's number counts its element's sites in the structure's order. None is given as a value, since a gradient at Pd didn't settle.", "The gradient at Pd didn't settle, since its Vzz of about +1.30 changes by 0.41 on a coarser mesh of k-points.", "Vzz at other sites: Te1 +27.1, Te2 −19.7.", "At another element's site that isn't called unsure, a coarser mesh of k-points may change the gradient by up to a quarter, or by 0.04 × 10²¹ V/m² where it is small."]}, "run_times": {"this_property": ["r²SCAN+rVV10 single point with electric field gradients, 2 runs (11 atoms): 12 s (324 k-points) and 17 s (686 k-points) on 16 vCPUs (AMD EPYC)."]}}